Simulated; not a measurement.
{"formula": "Pu3Cl3F5", "space_group": "P-62m", "property": "relaxed structure and formation energy", "method": {"name": "r²SCAN", "program": "dft", "known_error": "On compounds of Pa to Cm in our tests, with or without rVV10, it missed over 50 measured formation enthalpies by 0.07 to 0.08 eV per atom and 147 volumes by 2.2% on average."}, "notes": ["A learned potential took the relaxation's first steps, and DFT finished it. No distortion of lower symmetry was looked for, except any that an order of spins or orbitals brings, so the crystal may be unstable against one.", "The values with spin–orbit coupling rest on a further run, with no atom moved and the spins started along c. All the others leave it out. With Pa to Cm we haven't tested the coupling's effect on the formation energy against measurement, and it can differ much between functionals and between programs.", "The hull is built from a list of measured and predicted phases of these elements, in the same method. Most of those were relaxed by a learned potential and then loosely by DFT, which in a few left the potential's cell as it was.", "In our tests the cohesive energies of Th to Cm missed by up to 1 eV per atom.", "The density takes Pu's mass number as 244.", "The states at the Fermi level are averaged over about 0.1 eV.", "A label such as F1 counts that element's sites, in the structure's order.", "The formation energy is relative to distorted δ-Pu (not its usual form, antiferromagnetic in r²SCAN, unlike the real metal), Cl₂ molecules and F₂ molecules.", "Our list of phases has no other structure of this formula, so none was compared.", "A partly filled 5f shell has several states in r²SCAN, and a calculation can end in one that is up to 0.1 eV per atom above the lowest, with another gap and another ranking of the magnetic orders. In our tests, r²SCAN's volumes for metals with moments on plutonium ran from 6% too small to 10% too large.", "The moments on plutonium are the spins alone, without the orbital moment, which opposes the spin and is usually as large or larger. The real moments on plutonium, and their order, may be quite different, and in many such metals they vanish. With five 5f electrons plutonium's real moment is about 1 μB at most, and with six it is zero, so a larger spin here doesn't mean a larger real moment.", "Plutonium has no stable isotope, so this crystal is radioactive.", "DFT can miss strong correlation in the 5f bands of plutonium, so the real states at the Fermi level may be quite different.", "Without a U, r²SCAN can turn an insulating oxide or halide with moments into a metal.", "r²SCAN can give a metal moments that are too large, or that the real one lacks, and can choose the wrong order."], "caution": "Some of these results are doubtful; see the notes after them.", "values": {"formation_energy_eV_per_atom": -3.396, "energy_above_hull_meV_per_atom": 87, "cohesive_energy_eV_per_atom": 5.03, "band_gap_eV": 0.0, "states_at_fermi_level_per_eV_per_atom": 0.84, "unenhanced_sommerfeld_coefficient_mJ_per_K2_per_mol_of_atoms": 1.99, "density_g_per_cm3": 6.02, "volume_Å3_per_atom": 23.42, "magnetic_order": "ferromagnetic", "kind_of_order_is_decided_in_this_method": false, "net_moment_μB_per_formula_unit": 16.0, "formation_energy_with_spin_orbit_eV_per_atom": -3.333, "band_gap_with_spin_orbit_eV": 0.0, "states_at_fermi_level_with_spin_orbit_per_eV_per_atom": 0.76, "dimensions_of_bonding": 3, "is_polar": false, "nearest_neighbours_Å": {"Pu–F": 2.38, "Pu–Cl": 2.76}, "neighbours": {"Pu": "5 F (2 at 2.38, 2 at 2.40 and 1 at 2.64 Å) and 2 Cl at 2.76 Å [distorted PuF₅Cl₂ pentagonal bipyramid]", "Cl": "2 Pu at 2.76 Å (170° apart)", "F1": "3 Pu at 2.38 Å", "F2": "3 Pu (2 at 2.40 and 1 at 2.64 Å)"}, "lowest_mixture_of_other_formulas": [{"formula": "PuF3", "space_group": "P6_3cm", "share_of_atoms": 0.606, "formation_energy_eV_per_atom": -4.194, "structure_is_by_analogy": true}, {"formula": "Pu2Cl5", "space_group": "C2/c", "share_of_atoms": 0.382, "formation_energy_eV_per_atom": -2.467, "structure_is_from": "OQMD"}, {"formula": "Pu", "space_group": "C2/m", "share_of_atoms": 0.012, "formation_energy_eV_per_atom": -0.025, "lies_below_the_elements_reference": true, "structure_is_from": "the Materials Project"}], "energy_above_that_mixture_meV_per_atom": 87}, "structure": {"cell": {"a": 7.352, "c": 5.504}, "sites": [["Pu", "3f", 0.3546, 0, 0], ["Cl", "3g", 0.3215, 0, 0.5], ["F", "2c", "1/3", "2/3", 0], ["F", "3f", 0.713, 0, 0]], "relaxed_in": "r²SCAN", "before_relaxation": {"source": "a calculated one from the Alexandria database", "space_group": "P-62m", "cell": {"a": 7.414, "c": 5.476}, "sites": [["Pu", "3f", 0.3551, 0, 0], ["Cl", "3g", 0.3402, 0, 0.5], ["F", "2c", "1/3", "2/3", 0], ["F", "3f", 0.7234, 0, 0]]}}, "notes_on_the_results": {"notes": ["Through its 2 Cl and 5 F, Pu shares edges with 4 Pu, and corners with 4 Pu.", "The magnetic order is undecided, since the lowest states are too close to rank with confidence."]}, "run_times": {"relaxation_and_ground_state": ["The learned potential PET-OMat, first guess at the structure, which DFT may not use (11 atoms): 10 s on 4 vCPUs (AMD EPYC).", "r²SCAN single point, 5 runs (11 atoms, spin-polarised): from 60 s (6×6×6 k-mesh, light settings) to 2.0 min (200 k-points, light settings) on 4 vCPUs, summing to 7.9 min.", "r²SCAN single point, 13 runs (spin-polarised): from 22 s (22 atoms, 75 k-points, light settings) to 2.8 min (22 atoms, 216 k-points) on 16 vCPUs, summing to 20 min.", "r²SCAN relaxation, 4 runs (spin-polarised): from 60 s (11 atoms, 175 k-points, 8 steps) to 10 min (22 atoms, 216 k-points, 9 steps) on 16 vCPUs (AMD EPYC), summing to 18 min.", "r²SCAN single point with band energies, 2 runs (11 atoms, 432 k-points, spin-polarised): 44 s (bands at 96 k-points) and 53 s (bands at 3 k-points) on 16 vCPUs.", "r²SCAN single point with density of states (11 atoms, 96 k-points, 768-point k-mesh for the density of states, spin-polarised): 20 s on 16 vCPUs (AMD EPYC).", "r²SCAN+SOC single point with density of states (11 atoms, 96 k-points, 768-point k-mesh for the density of states): 1.9 min on 16 vCPUs (AMD EPYC).", "Together these used 12 vCPU-hours."]}}